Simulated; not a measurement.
{"molecule": "Si(NMe2)2(OEt)", "what": "The cross section and rate for the ionisation of bis(dimethylamido)(ethoxo)silicon by electrons, with its polarisability, in the gas", "formula": "C6H17N2OSi", "ligands": {"NMe2": "dimethylamido", "OEt": "ethoxo"}, "about": "Each species is calculated as one molecule in vacuum, in its lowest form found. Molecules are chosen to fill series, and some have never been made.", "series": ["The ions of Si(OEt)X2, in the gas", "The ions of Si(NMe2)2X, in the gas", "The ions of Si(NMe2)ₙ(OEt), in the gas", "The ions of Si(NMe2)₃₋ₙ(OEt)ₙ, in the gas"], "method": {"structure": "The lowest form found of the neutral, a doublet, from starts that the learned potential OrbMol-v2 proposed. It was relaxed in ωB97X-D3(BJ), in PySCF.", "cross_section": "The binary-encounter-Bethe (BEB) model of Kim and Rudd (Phys. Rev. A 50, 3954), a formula with no fitted constant, on the binding and kinetic energies of Hartree–Fock orbitals from PySCF 2.15.1. Those are in def2-TZVP. The level with the largest share (95%) of the orbital that ωB97X-D3(BJ)'s ion lacks is moved to ωB97M-V's vertical ionisation energy, as is any that lies above that, and the others keep Hartree–Fock's energies, which are often too deep. The rates depend strongly on those levels, so they're rougher than the peak. It's the total over all the ions that a collision gives, but leaves out excitation followed by autoionisation. Orbitals of like energies are listed together. Atoms beyond Ne have that basis uncontracted, and SBKJC core potentials, after Huo and Kim (Chem. Phys. Lett. 319, 576). Ionisation from those cores is left out.", "on_G₀W₀'s_levels": "The same sum, on ωB97X-D3(BJ)'s orbitals in that basis, with their binding energies from PySCF's G₀W₀ (density-fitted, by analytic continuation), and with no level moved. Each estimates a band of the photoelectron spectrum, without spin–orbit coupling, though beyond about 20 eV a real band often breaks up into satellites. Levels that DFT puts deeper than 40 eV only keep DFT's energies, and are marked so. A level's make-up is Löwdin's, in the free atoms' orbitals. Each spin has levels of its own, which only roughly stand for the ion's multiplets.", "dipole_and_polarisability": "ωB97M-V without its VV10 term, in PySCF, with all electrons in x2c-TZVPPall and diffuse functions. The polarisability is the electronic part alone, from the dipole in small static fields."}, "checks_against_measurements": ["On 13 measured peak cross sections of main-group molecules (etchants, CO2 and halides of Si, Ga, Ge and Sn), BEB on Hartree–Fock's levels is off by a mean of 1.54 Å² (20.6%), and it misses the limits that were set beforehand (20% in values, 50% in their differences, and 85% of those with the right sign). Its mean signed error is -9.8%, and its largest is 3.71 Å². Its differences between related molecules are 38% off, and 10 of the 11 that are clearly not zero have the right sign. On those 13, BEB on G₀W₀'s levels is off by 22.7%, and misses the limits too. On 7 more (alcohols, oxides of nitrogen and C2H2), which are too few to judge, the two are off by 12.5% and 20.6%, or 16.1% and 19.5% with a rough value for SiMe4.", "The rates, and the cross sections away from the peak, aren't checked.", "On 240 measured photoelectron bands up to 20 eV, of 50 small closed-shell molecules with no metal (matched in order), G₀W₀ is off by a mean of 0.24 eV (1.6%) and at most 1.0 eV, which passes the limit of 3% that was set beforehand. On 58 measured first bands of closed shells, many with heavy atoms, G₀W₀ is off by a mean of 0.15 eV (1.3%) and at most 0.5 eV, which passes the limit of 3% that was set beforehand. Radicals' aren't checked.", "On 16 measured polarisabilities (of hydrides, halides, three metallocenes and OsO4), ωB97M-V is off by a mean of 0.31 Å³ (3.6%), which passes the limit of 6% that was set beforehand, as do its trends. It had no case like this one, so this counts as unchecked."], "vertical_ionisation_energy_eV": {"ωB97M-V": 6.65, "PBE0-D3(BJ)": 6.74, "r²SCAN-D4": 6.68, "B2GP-PLYP-D3(BJ)": 6.64}, "Hartree–Fock_orbitals_[binding_eV,kinetic_eV,electrons]": [[8.1, 31.3, 1, "moved to the ionisation energy"], [9.5, 41.3, 2], [9.7, 42.4, 1], [10.3, 38.5, 1], [12.2, 48.2, 2], [12.3, 43.1, 1], [12.6, 41.0, 1], [13.2, 37.5, 2], [13.8, 33.3, 5], [14.2, 33.4, 3], [14.6, 27.6, 4], [14.9, 34.2, 2], [15.7, 39.6, 2], [16.2, 34.2, 4], [16.8, 29.5, 5], [17.0, 29.7, 1], [17.6, 33.2, 2], [17.9, 30.4, 2], [18.8, 34.6, 1], [19.2, 34.4, 1], [22.6, 39.0, 4], [23.5, 34.9, 2], [25.7, 36.9, 4], [27.4, 39.0, 2], [32.2, 46.8, 3], [32.7, 46.0, 1], [36.4, 67.8, 2], [306.0, 436.0, 12], [422.6, 601.8, 4], [558.8, 794.4, 2]], "BEB_cross_section_Å²": {"8 eV": 0.242, "10 eV": 0.659, "12 eV": 1.41, "15 eV": 3.17, "20 eV": 8.19, "30 eV": 16.2, "50 eV": 23.2, "70 eV": 24.9, "100 eV": 24.4, "200 eV": 19.6, "500 eV": 11.5, "1000 eV": 7.0}, "its_peak": {"eV": 77, "Å²": 25.0}, "BEB_rate_coefficient_for_Maxwellian_electrons_m³_per_s": {"kT = 2 eV": {"value": 9.5e-16, "with_the_methods'_highest_and_lowest_ionisation_energies": [9.1e-16, 9.5e-16]}, "kT = 3 eV": {"value": 5.6e-15, "with_the_methods'_highest_and_lowest_ionisation_energies": [5.5e-15, 5.6e-15]}, "kT = 5 eV": {"value": 3.2e-14, "with_the_methods'_highest_and_lowest_ionisation_energies": [3.2e-14, 3.2e-14]}, "kT = 10 eV": {"value": 1.6e-13, "with_the_methods'_highest_and_lowest_ionisation_energies": [1.6e-13, 1.6e-13]}}, "on_G₀W₀'s_levels": {"G₀W₀_levels_[binding_eV,kinetic_eV,electrons,make-up]": [[7.1, 32.3, 1, "33% Si 3p, 24% N 2p"], [8.6, 43.3, 3, "66% N 2p"], [9.2, 41.8, 1, "48% N 2p"], [10.9, 50.3, 2, "52% O 2p, 21% C 2p"], [11.3, 45.3, 2, "40% O 2p, 26% H 1s"], [12.3, 38.6, 2, "36% N 2p, 30% C 2p"], [13.1, 33.5, 6, "50% C 2p, 33% H 1s"], [13.3, 35.3, 2, "46% C 2p, 33% H 1s"], [13.8, 28.5, 4, "58% C 2p, 37% H 1s"], [13.8, 32.5, 2, "48% C 2p, 29% H 1s"], [14.4, 39.4, 2, "54% C 2p, 26% O 2p"], [15.0, 34.2, 4, "50% C 2p, 22% N 2p"], [15.5, 29.9, 6, "49% C 2p, 22% H 1s"], [16.3, 32.3, 3, "41% C 2p"], [16.4, 29.3, 1, "47% C 2p, 20% H 1s"], [17.3, 34.4, 2, "32% C 2p"], [20.2, 40.3, 4, "31% H 1s, 27% C 2s"], [20.9, 35.3, 2, "25% C 2s, 24% H 1s"], [22.8, 38.1, 4, "47% C 2s, 31% H 1s"], [24.0, 40.3, 2, "51% C 2s, 26% H 1s"], [27.6, 47.4, 4, "45% N 2s, 24% C 2s"], [30.7, 67.4, 2, "63% O 2s"], [280.0, 435.5, 12, "99% C 1s", "DFT's"], [391.6, 601.4, 4, "100% N 1s", "DFT's"], [522.4, 793.8, 2, "100% O 1s", "DFT's"]], "BEB_cross_section_Å²": {"8 eV": 0.131, "10 eV": 0.808, "12 eV": 1.81, "15 eV": 4.33, "20 eV": 10.5, "30 eV": 19.5, "50 eV": 26.9, "70 eV": 28.4, "100 eV": 27.6, "200 eV": 21.8, "500 eV": 12.8, "1000 eV": 7.73}, "its_peak": {"eV": 74, "Å²": 28.4}, "BEB_rate_coefficient_for_Maxwellian_electrons_m³_per_s": {"kT = 2 eV": 1.1e-15, "kT = 3 eV": 7e-15, "kT = 5 eV": 4e-14, "kT = 10 eV": 2e-13}, "agreement": "Its first level, at 7.12 eV, is 7% above ωB97M-V's vertical ionisation energy. Its peak is 14% above that on Hartree–Fock's levels, and its rate at kT = 3 eV is 24% above theirs."}, "in_ωB97M-V": {"dipole_moment_D": 0.91, "mean_polarisability_Å³": 19.3}, "atoms_in_ωB97X-D3(BJ)_Å": "Si 0.000 0.000 0.000; C 0.403 2.471 1.249; N 0.928 1.372 0.459; C 2.378 1.343 0.399; H -0.694 2.445 1.251; H 0.725 3.439 0.822; H 0.761 2.432 2.296; H 2.832 1.273 1.406; H 2.766 2.261 -0.081; H 2.717 0.480 -0.192; C 0.678 -1.995 -1.833; N 0.617 -0.588 -1.497; C 0.922 0.298 -2.607; H -0.044 -2.262 -2.631; H 0.447 -2.607 -0.947; H 1.686 -2.279 -2.189; H 1.946 0.122 -2.988; H 0.221 0.151 -3.451; H 0.852 1.347 -2.284; C -2.912 -0.095 -1.939; C -2.668 -0.191 -0.441; O -1.550 0.594 -0.045; H -3.047 0.956 -2.239; H -2.059 -0.506 -2.500; H -3.818 -0.657 -2.221; H -3.544 0.184 0.116; H -2.523 -1.246 -0.143", "run_times": ["ωB97X-D3(BJ) relaxations of a neutral species, with its vibrations, and its single points in four functionals and with spin–orbit coupling, and its ions at that structure, its Hartree–Fock orbitals and its dipole in small fields, in PySCF (27 atoms): 1,689 s on 16 vCPUs (Intel Xeon).", "ωB97X-D3(BJ) single points of a neutral and its cation, with the neutral's Hartree–Fock orbitals and G0W0 levels, in PySCF (27 atoms): 439 s on 16 vCPUs (Intel Xeon)."]}